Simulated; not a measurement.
{"formula": "Mg2Pt5B", "space_group": "I4mm", "property": "electric field gradients and quadrupole couplings", "method": {"name": "r²SCAN", "program": "dft", "known_error": "These runs use's own PAW data, which differ from the ground state's."}, "notes": ["The gradients are for atoms at rest. Vzz is the tensor's principal value of largest size. A coupling is the size of eQVzz/h, for the isotope's tabulated quadrupole moment Q (Stone, IAEA, INDC(NDS)-0833, 2021). A site's number counts its element's sites in the structure's order.", "Spin–orbit coupling is left out, which can move the gradients at and beside Pt. In our tests it moved some heavy elements' by next to nothing, and Bi's in Bi₂Se₃ by over half."], "caution": "Some of these results are doubtful; see the notes after them.", "values": {"sites": {"Mg": {"Vzz_1e21_V_per_m2": 1.69, "asymmetry": 0.01, "isotope": "25Mg", "quadrupole_coupling_size_MHz": 8.13, "highest_NQR_line_MHz": 2.44}, "Pt1": {"Vzz_1e21_V_per_m2": -6.67, "asymmetry": 0.0, "Vzz_axis": "along c (towards a neighbouring B)"}, "Pt2": {"Vzz_1e21_V_per_m2": 21.1, "asymmetry": 0.7, "Vzz_axis": "at 66° to its shortest bond (to B)"}, "B": {"Vzz_1e21_V_per_m2": 1.27, "asymmetry": 0.0, "isotope": "11B", "quadrupole_coupling_size_MHz": 1.24, "highest_NQR_line_MHz": 0.622}}}, "structure": {"cell": {"a": 5.604, "c": 8.042}, "sites": [["Mg", "4b", 0, 0.5, 0], ["Pt", "2a", 0, 0, 0.0081], ["Pt", "8c", 0.242, 0.242, 0.2506], ["B", "2a", 0, 0, 0.7439]], "relaxed_in": "r²SCAN", "starting_structure": "a calculated one from the Alexandria database"}, "ground_state": {"method": "r²SCAN", "program": "dft", "energy_above_hull_meV_per_atom": 34, "magnetic_order": "none"}, "notes_on_the_results": {"notes": ["By Löwdin's projections in the DFT code, Pt1's d orbitals hold 9.09 electrons, and dxy + dx²−y² − (dxz + dyz)/2 − dz² is +0.28, with z along the axis of Vzz; Pt2's d orbitals hold 9.10 electrons, and dxy + dx²−y² − (dxz + dyz)/2 − dz² is −0.17, with z along the axis of Vzz. These counts move charge from anions to cations, so they compare only between sites with like neighbours, and to about 0.03 electron. A positive imbalance makes Vzz more positive, but uneven p orbitals, which aren't counted, often outweigh it.", "The gradient at Pt1 and Pt2 is what is left of large parts that cancel.", "At Mg and B, a coarser mesh of k-points may change the gradient by up to a quarter, or by 0.04 × 10²¹ V/m² where it is small.", "We haven't compared a gradient at Pt1 and Pt2 with measurement, so the known error doesn't cover it."]}, "run_times": {"this_property": ["r²SCAN single point with electric field gradients (8 atoms, 15×15×15 k-mesh): 83 s on 4 vCPUs (Intel Xeon).", "r²SCAN single point with electric field gradients on a coarser k-mesh as a check (8 atoms, 1,600 k-points): 70 s on 4 vCPUs (Intel Xeon).", "r²SCAN single point (8 atoms, 9×9×9 k-mesh): 14 s on 4 vCPUs (AMD EPYC).", "Together these used 11 vCPU-minutes."]}}